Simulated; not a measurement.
{"formula": "Mg4Ta2O9", "space_group": "P-3c1", "property": "relaxed structure and ground state", "method": {"name": "SCAN", "program": "VASP 6.6.1", "in_general": "The crystal is relaxed with density functional theory in VASP, a plane-wave PAW code, using SCAN, a meta-GGA functional, with spin. DFT starts from a learned potential's guess (PET-MAD or PET-OMat) where that lies near the starting structure, and from the starting structure too where the guess goes far. A few collinear magnetic orders are tried wherever a moment survives, and the relaxation keeps the starting symmetry unless such an order lowers it. All this is at 0 K, for perfectly ordered crystals, without zero-point energy, spin–orbit coupling, a Hubbard U or long-range dispersion forces. VASP gives the energies, forces and stresses, and our own optimiser moves the atoms and the cell, with the stress corrected for the finite cutoff."}, "structure": {"cell": {"a": 5.135, "c": 13.973}, "sites": [["Mg", "4d", "1/3", "2/3", 0.0162], ["Mg", "4d", "1/3", "2/3", 0.3095], ["Ta", "4c", 0, 0, 0.1425], ["O", "6f", 0.289, 0, 0.25], ["O", "12g", 0.0289, 0.3469, 0.9156]], "relaxed_in": "SCAN", "starting_structure": "a measured one from the Crystallography Open Database", "before_relaxation": {"space_group": "P-3c1", "cell": {"a": 5.165, "c": 14.046}, "sites": [["Mg", "4d", "1/3", "2/3", 0.0164], ["Mg", "4d", "1/3", "2/3", 0.3085], ["Ta", "4c", 0, 0, 0.1426], ["O", "6f", 0.29, 0, 0.25], ["O", "12g", 0.033, 0.351, 0.914]]}}, "values": {"volume_Å3_per_atom": 10.64, "density_g_per_cm3": 6.28, "formation_energy_eV_per_atom": -3.115, "band_gap_eV": 4.82, "least_direct_gap_eV": 4.82, "magnetic_order": "none"}, "measured": ["Measured at an unlisted temperature: a = 5.165 Å and c = 14.046 Å (Halle and Müller-Buschbaum, Zeitschrift für anorganische und allgemeine Chemie, 1988; COD 2002422). The relaxed volume is 1.7% smaller. In the measured cell, the relaxed fractional coordinates put every atom within 0.04 Å of its measured place."], "notes_on_the_results": {"notes": ["Relaxed Mg₄Ta₂O₉: space group P-3c1, 30 atoms in the primitive cell, 10.64 Å³ per atom, 6.28 g/cm³", "Neighbours: Mg1 has 6 O (3 at 2.06 and 3 at 2.13 Å) [MgO₆ octahedron, angles 81 to 100°]. Mg2 has 6 O (3 at 2.02 and 3 at 2.18 Å) [MgO₆ octahedron, angles 79 to 104°]. Ta has 6 O (3 at 1.89 and 3 at 2.11 Å) [TaO₆ octahedron, uneven bonds, angles 75 to 103°]. O1 has 2 Mg at 2.02 Å and 2 Ta at 2.11 Å. O2 has 1 Ta at 1.89 Å and 3 Mg (1 at 2.06, 1 at 2.13 and 1 at 2.18 Å). The shortest Mg–Mg distance is 2.89 Å, Ta–Ta 3.00 Å and Mg–Ta 3.04 Å.", "Formation energy: −3.115 eV per atom, from hcp Mg (space group P6_3/mmc), bcc Ta (space group Im-3m) and O₂ molecules.", "Magnetism: no moments survive from a start with parallel spins.", "Band gap (SCAN): 4.82 eV, direct, at Γ."]}, "run_times": {"this_calculation": ["VASP, SCAN single point (30 atoms, 36 k-points, spin-polarised, light settings): 23 min on 4 vCPUs (AMD EPYC).", "VASP, SCAN single point (30 atoms, 72 k-points): 3.2 min on 16 vCPUs (AMD EPYC).", "The learned potential PET-OMat, finite-difference Hessian to precondition DFT's relaxation (30 atoms): 14 s on 4 vCPUs (AMD EPYC).", "VASP, SCAN relaxation (30 atoms, 36 k-points, 3 steps): 7.6 min on 16 vCPUs (Intel Xeon).", "VASP, SCAN single point with band energies (30 atoms, 36 k-points, bands at 64 k-points): 8.2 min on 16 vCPUs (Intel Xeon).", "Together these used 6.6 vCPU-hours."]}}